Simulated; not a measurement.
{"formula": "Lu2Si2O7", "space_group": "P4_32_12", "property": "electric field gradients and quadrupole couplings", "method": {"name": "r²SCAN", "program": "dft", "known_error": "In our tests on 74 crystals, 83 quadrupole couplings of various elements lay typically 10% from the measured ones, and within 25% four times in five, though small ones can be far off."}, "notes": ["The gradients are for atoms at rest. Vzz is the tensor's principal value of largest size. A coupling is the size of eQVzz/h, for the isotope's tabulated quadrupole moment Q (Stone, IAEA, INDC(NDS)-0833, 2021). A site's number counts its element's sites in the structure's order.", "Spin–orbit coupling is left out, which can move the gradients at and beside Lu. In our tests it moved some heavy elements' by next to nothing, and Bi's in Bi₂Se₃ by over half.", "The remaining notes are on the crystal's structure and ground state.", "A real form can lie above another if it is made at high pressure or temperature. DFT can also misrank two forms, as r²SCAN puts rutile above anatase, and hcp Co above bcc.", "The gap in r²SCAN is typically 20 to 30% too narrow, by our tests."], "caution": "The crystal's structure or ground state is in some doubt; see the notes after the results.", "values": {"sites": {"Lu": {"Vzz_1e21_V_per_m2": -18.4, "asymmetry": 0.78, "isotope": "175Lu", "quadrupole_coupling_size_MHz": 1556, "highest_NQR_line_MHz": 312}, "Si": {"Vzz_1e21_V_per_m2": -3.15, "asymmetry": 0.69}, "O1": {"Vzz_1e21_V_per_m2": 8.99, "asymmetry": 0.06, "Vzz_axis": "at 20° to its shortest bond (to Si)", "isotope": "17O", "quadrupole_coupling_size_MHz": 5.56, "highest_NQR_line_MHz": 1.67}, "O2": {"Vzz_1e21_V_per_m2": 4.94, "asymmetry": 0.5, "Vzz_axis": "at 13° to its shortest bond (to Si)", "isotope": "17O", "quadrupole_coupling_size_MHz": 3.06, "highest_NQR_line_MHz": 0.878}, "O3": {"Vzz_1e21_V_per_m2": 4.96, "asymmetry": 0.13, "Vzz_axis": "at 15° to its shortest bond (to Si)", "isotope": "17O", "quadrupole_coupling_size_MHz": 3.07, "highest_NQR_line_MHz": 0.918}, "O4": {"Vzz_1e21_V_per_m2": 5.76, "asymmetry": 0.17, "Vzz_axis": "towards a neighbouring Si", "isotope": "17O", "quadrupole_coupling_size_MHz": 3.57, "highest_NQR_line_MHz": 1.06}}}, "structure": {"cell": {"a": 6.556, "c": 11.953}, "sites": [["Lu", "8b", 0.1247, 0.3523, 0.3841], ["Si", "8b", 0.0987, 0.1528, 0.8721], ["O", "4a", 0.185, 0.185, 0], ["O", "8b", 0.0286, 0.0684, 0.6248], ["O", "8b", 0.0535, 0.6649, 0.3238], ["O", "8b", 0.1385, 0.3058, 0.2017]], "relaxed_in": "r²SCAN", "starting_structure": "a measured one from the Crystallography Open Database"}, "ground_state": {"method": "r²SCAN", "program": "dft", "energy_above_hull_meV_per_atom": 9, "magnetic_order": "none"}, "notes_on_the_results": {"notes": ["By Löwdin's projections, O1's p orbital along the axis of Vzz holds 1.58 electrons, and the two across it 1.80 each on average; O3's p orbital along the axis of Vzz holds 1.62 electrons, and the two across it 1.74 each on average; O4's p orbital along the axis of Vzz holds 1.61 electrons, and the two across it 1.75 each on average. These counts move charge from anions to cations, so they compare only between sites with like neighbours, and to about 0.03 electron. In our tests such counts followed large changes of a gradient, but not always those of about 10%.", "The remaining notes are on the crystal's structure and ground state.", "The crystal lies 9 meV per atom above another structure of this formula, a measured one (COD 8100597) in space group C2/m."]}, "run_times": {"this_property": ["r²SCAN single point with electric field gradients (44 atoms, 72 k-points): 25 s on 16 vCPUs (AMD EPYC).", "r²SCAN single point (44 atoms, 72 k-points): 31 s on 16 vCPUs (AMD EPYC).", "Together these used 15 vCPU-minutes."]}}